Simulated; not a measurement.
{"formula": "La5Ni2Sb", "space_group": "I4/mcm", "property": "orbital make-up of the electronic states", "method": {"name": "r²SCAN, with Löwdin's projections of the states", "program": "our DFT code", "known_error": "In our tests on 61 crystals, our DFT code and VASP agreed within 0.05 eV on a centre and 1 point on a share nine times in ten, but another choice of orbitals often changes a share by 10 to 60% of itself, and typically moves a centre by 0.1 eV, or by 0.3 for an early metal's d and 0.7 for a metal's p."}, "notes": ["Our DFT code projects the states on free atoms' orbitals, made orthogonal by Löwdin's method, and our own script averages over energy, so counts and shares are approximate.", "A shell's centre is the mean energy of the middle 80% of its filled states, over all its element's atoms, and its marks are the means around their 10% and 90% points. Its count includes its share of the bonds, so a formally empty shell has one too.", "Energies are from the Fermi level, and states are counted down to −12 eV, or −17 for La 5d, Sb 5s and Sb 5p. A shell may have gaps between its marks, so its centre is a mean and needn't be a level. Weight in a distant band can pull a mark far out, and the centre too.", "Densities of states are of both spins, and are converged to about 5%, except beside narrow peaks and in dips. Those at the Fermi level are averaged over about 0.1 eV, so beside a steep edge they take in its tail.", "The rest of the states lies in shells that aren't named, such as most elements' outer s, or in no orbital, as between the atoms. Most metals' empty p shells aren't projected on, so their neighbours' counts and shares take in part of that weight.", "The d shell of La is wide enough to take in part of the neighbours' states, so its weight in the filled states and at the Fermi level can be too high.", "The f shell of La is empty in the free atom, so its count is mixed in from other states, and its weight in the filled states and at the Fermi level depends much on the projection.", "These states are calculated without spin–orbit coupling, which would split Sb 5p."], "caution": "The crystal's structure or ground state is in some doubt; see the notes after the results.", "values": {"filled_shells": {"La 5d": {"electrons_per_atom": 2.3, "centre_eV": -1.7, "lower_mark_eV": -3.6, "upper_mark_eV": -0.3}, "La 4f": {"electrons_per_atom": 0.2, "centre_eV": -1.38, "lower_mark_eV": -2.8, "upper_mark_eV": -0.2}, "Ni 3d": {"electrons_per_atom": 8.8, "centre_eV": -1.93, "lower_mark_eV": -2.4, "upper_mark_eV": -1.4}, "Sb 5s": {"electrons_per_atom": 1.5, "centre_eV": -9.46, "lower_mark_eV": -9.6, "upper_mark_eV": -8.9}, "Sb 5p": {"electrons_per_atom": 3.7, "centre_eV": -2.75, "lower_mark_eV": -3.5, "upper_mark_eV": -1.5}}, "states_at_the_fermi_level_per_eV_per_atom": 0.89, "mean_states_per_eV_per_atom_in_ranges_from_the_fermi_level": {"−1.5 to 0 eV": 0.68, "−0.3 to 0 eV": 0.83, "0 to 0.3 eV": 1.09, "0 to 1.5 eV": 1.36}, "shares_at_the_fermi_level_percent": {"La 5d": 66, "Ni 3d": 10, "La 4f": 7, "Sb 5p": 2, "the rest": 14}, "states_at_the_fermi_level_per_eV_per_atom_of_its_element": {"La 5d": 0.95, "La 4f": 0.1, "Ni 3d": 0.35, "Sb 5s": 0.033, "Sb 5p": 0.16}}, "structure": {"cell": {"a": 8.133, "c": 13.724}, "sites": [["La", "4c", 0, 0, 0], ["La", "16l", 0.1545, 0.6545, 0.1358], ["Ni", "8h", 0.366, 0.866, 0], ["Sb", "4a", 0, 0, 0.25]], "relaxed_in": "r²SCAN", "starting_structure": "a calculated one from the Alexandria database"}, "ground_state": {"method": "r²SCAN", "program": "our DFT code", "energy_above_hull_meV_per_atom": 43, "magnetic_order": "ferromagnetic"}, "notes_on_the_results": {"notes": ["Within 1.5 eV of the Fermi level the density of states, per eV and atom and averaged over about 0.1 eV, is highest (1.90) at +0.50 eV. Within 1.5 eV of the Fermi level it is lowest (0.084) at −1.35 eV.", "The remaining notes are on the crystal's structure and ground state.", "DFT often gives a metal weak moments that the real one lacks, so this one's may not be real."]}, "run_times": {"this_property": ["Our DFT code, r²SCAN single point with density of states, 2 runs (16 atoms, 5×5×5 k-mesh, 10×10×10 k-mesh for the density of states, spin-polarised): 3.6 to 4.2 min each on 16 vCPUs (Intel Xeon)."]}}